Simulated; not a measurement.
{"formula": "V3S4", "space_group": "C2/m", "property": "band gap", "method": {"name": "HSE06, without phonons or spin–orbit coupling", "program": "dft", "known_error": "In our tests on 44 magnetic insulators of 3d metals, HSE06 missed the measured gap, mostly an edge of absorption, by 0.7 eV on average, and was usually too wide."}, "notes": ["Whether the gap is direct is judged in the zone of the magnetic cell, which is twice as large as the crystal's primitive cell and folds its bands.", "HSE06 can open a false gap in a magnetic chalcogenide, pnictide or intermetallic compound of V, Cr, Fe, Co or Ni that is really a metal, or make a real gap far too wide: in one of our tests three times the measured one.", "The remaining notes are on the crystal's structure and ground state.", "r²SCAN can give a metal moments that are too large, or that the real one lacks, and can choose the wrong order.", "r²SCAN's large moments on V made several metals' volumes over 5% too large in our tests."], "caution": "The crystal's structure or ground state is in some doubt; see the notes after the results.", "values": {"band_gap_eV": 0.34, "gap_type": "indirect", "least_direct_gap_eV": 0.41}, "structure": {"cell": {"a": 12.697, "b": 3.401, "c": 6.013, "beta": 116.42}, "sites": [["V", "2a", 0, 0, 0], ["V", "4i", 0.2596, 0, 0.2921], ["S", "4i", 0.1165, 0, 0.4458], ["S", "4i", 0.3645, 0, 0.0232]], "relaxed_in": "r²SCAN", "starting_structure": "a measured one from the Crystallography Open Database"}, "ground_state": {"method": "r²SCAN", "program": "dft", "energy_above_hull_meV_per_atom": 0, "band_gap_eV": 0.0, "magnetic_order": "antiferromagnetic"}, "notes_on_the_results": {"notes": ["The remaining notes are on the crystal's structure and ground state.", "Its volume ends 6% larger than in the measured structure from which it began, which is beyond the usual error.", "In its magnetic order, a distortion strains the crystal by up to 1.0% and shifts atoms by up to 0.02 Å, which is averaged out in the structure that is given.", "The ground state's bands, in r²SCAN, touch or overlap only slightly, and that functional can close a real gap."]}, "run_times": {"this_property": ["HSE06 single point with band energies, 3 runs (14 atoms, 64 k-points, spin-polarised): from 6.3 min to 17 min (both of those: bands at 4 k-points) on 16 vCPUs, summing to 39 min.", "PBEsol+U single point, 2 runs (14 atoms, 18 k-points, spin-polarised): 7 to 8 s each on 4 vCPUs (AMD EPYC).", "PBEsol+U single point (14 atoms, 18 k-points, spin-polarised): 20 s on 16 vCPUs (AMD EPYC).", "PBEsol+U search for the lowest filling of the orbitals (14 atoms, 18 k-points, spin-polarised, light settings): 65 s on 4 vCPUs (Intel Xeon).", "Together these used 11 vCPU-hours."]}}